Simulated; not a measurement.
{"film": "amorphous In–Zn oxide (In:Zn = 1:5)", "defect": "one added H", "method": "Plane-wave PAW DFT in VASP 6.6.1, with the potentials In_d, Ga_d_GW, Zn, O and H, at 450 eV, in a periodic amorphous cell of about 72 metal atoms, made self-consistent at the one k-point (¼, ¼, ¼). Each run begins with a rough one in PBEsol, which in a charged cell gives a BRMIX warning, as it starts from neutral atoms. Every run is a single point at a structure that r²SCAN relaxed in our DFT code, in a cell that a learned potential had quenched. A defect's structure is a minimum from a search about one site. It needn't be the lowest there, nor its charge the stable one. The cell has one defect for about 100 O, and a uniform background cancels any charge. Its O are matched to the perfect film's by the least movement, which also names any vacant site, and a distance from the defect is from the nearest of that site and its H. r²SCAN and LAK are meta-GGAs, and HSE06 is a screened hybrid. A quadrupole coupling, as NMR sees it, is C_Q = eQV_zz/h, where V_zz is the largest principal value in size of the electric field gradient at the nucleus, with the atoms at rest and no spin. η is that tensor's asymmetry, from 0 to 1, and near 1 the sign of C_Q means little. Q is 2.85783 for ²H, −25.58 for ¹⁷O, 772 for ¹¹⁵In, 107 for ⁷¹Ga and 122 for ⁶⁷Zn, in mb (Pyykkö, Mol. Phys. 116, 1328, 2018), the last good to 8%. The cores are frozen, so their polarisation is left out. The atoms described are any H, any hydroxyl's O, the nearest metal to any H on metal and, where electrons are trapped, the nearby metal or pair of metals whose spheres gain most s electrons in r²SCAN. Beside an H, those must also match the metals that hold the electrons in our DFT code. If that leaves no O or no metal, the most changed one is added, which is that within 4 Å whose 1s level the defect moves most, up or down. In, Ga and Zn count as bonded to O within 2.65, 2.35 and 2.5 Å, and to H within 2.45, 2.2 and 2.25, and H to O within 1.3.", "film's_making": "The film is modelled by 6 cubic, periodic and stoichiometric cells of 150 atoms, with no surface and no hydrogen of their own. A learned potential cooled each from a melt, at 30 K/ps from 1,900 to 700 K, at no pressure. Most compositions were cooled more slowly, but those like this one then tend to crystallise. 2 more of this film's cells were dropped for beginning to crystallise. r²SCAN relaxed the cells to zero pressure, though a cube keeps a shear stress of about 1 GPa, and aged them: it put a vacancy (neutral, and +2) or a proton at each O, or a hydride beside each metal atom, relaxed, undid that and relaxed again, and kept any form that was over 0.04 eV lower with no O–O or metal–metal bond. A wider search can still find lower ones. A sputtered or ALD film isn't made so, and its structure may differ.", "known_errors": "Against PySCF's r²SCAN with all electrons in 11 small molecules, the gradients at In, Ga and Zn were on average 10 to 12% too small with the usual potentials, and 2 to 4% with semicore ones, which free the next s and p shells. With either they were about 4% too small at O, and 3% too large at H. In four cells of amorphous InGaZnO₄, semicore potentials raised In's by 10%, Ga's by 9% and Zn's by 4%. No value here is corrected for that. In five defects' cells with the usual potentials, a cutoff of 600 eV or four k-points moved an element's in r²SCAN by under 1% on average. No larger cell was tried, and no second code has repeated a film.", "lab_check": "Against seven measured couplings of Zn, Ga and O in crystalline oxides and hydroxides, r²SCAN's median miss was 20%, which misses our bar of 15%, LAK's 20% and HSE06's 18%. r²SCAN's were 20 to 26% too small at three Ga, 43% at the one Zn, and up to 17% too large at three O. With semicore potentials, which we tried afterwards, its median miss was 18%. We found none at In or H, or in a film.", "series": "Quadrupole couplings: added H atoms in amorphous In–Zn oxide (In:Zn = 1:5)", "cell": {"name": "cell 6, site 72", "atoms_with_no_defect": "In12 Zn60 O78", "side_Å": 12.22, "film's_density_g/cm³": 5.92}, "charge": "−1", "hydrogen_is": "a hydroxyl", "atoms_within_4_Å_of_the_defect_or_described_below,_by_their_numbers_in_this_cell,_xyz_in_Å": "H 150: 0.00 0.00 0.00; O 138: -0.35 -0.11 0.93; O 141: 0.18 0.29 -1.65; Zn 30: -1.90 1.20 0.84; Zn 26: 1.26 0.54 2.02; O 79: 0.68 -2.33 -0.70; In 2: -1.07 -2.37 0.44; Zn 13: 0.49 2.19 -1.58; O 91: -0.82 2.63 -0.05; O 131: 2.67 -0.05 0.92; In 5: -1.70 -0.05 -2.36; O 72: -2.64 -1.19 -0.42; Zn 70: 2.41 -1.79 0.35; Zn 60: 1.77 -0.31 -2.53; O 93: 2.06 2.67 -0.56; Zn 14: 0.61 3.30 1.14; O 94: -1.97 1.69 2.74; Zn 28: 0.03 -2.84 -2.50; O 110: -2.72 1.69 -2.08; O 89: 1.67 2.44 2.52; O 109: -1.33 -2.63 2.54; O 78: 3.51 0.02 -1.79; O 107: 0.91 -0.01 3.87; Zn 27: 1.60 -4.04 0.01", "about_this_form": ["In r²SCAN this form's highest filled level lies over the conduction edge or within 0.3 eV of it, so in a larger cell the band may take its electrons.", "Its H is bonded as at charge +1, and metals nearby trap the two further electrons. Except in Ga-rich films with no In, such forms nearly always lie over their site's form at +1 in HSE06, even with the Fermi level at the conduction edge."], "nuclei": [{"nucleus": "²H of atom 150", "is": "a hydroxyl's H", "neighbours_(and_how_many_O_each_metal_has)": "nearest O at 1.001 and 1.69 Å; its O has Zn at 2.03 Å (4 O), Zn at 2.04 Å (4 O), In at 2.42 Å (6 O)", "C_Q_MHz": {"r²SCAN": 0.19, "LAK": 0.187, "HSE06": 0.19}, "η": {"r²SCAN": 0.03, "LAK": 0.03, "HSE06": 0.03}}, {"nucleus": "¹⁷O of atom 138", "is": "a hydroxyl's O", "neighbours_(and_how_many_O_each_metal_has)": "Zn at 2.03 Å (4 O), Zn at 2.04 Å (4 O), In at 2.42 Å (6 O); H at 1.001 Å", "from_the_defect_Å": 1.0, "in_the_perfect_film": "Zn at 1.96 Å (4 O), Zn at 2.00 Å (4 O), Zn at 2.12 Å (4 O), In at 2.24 Å (6 O)", "moved_from_there_Å": 0.26, "in_the_perfect_film_in_r²SCAN": {"C_Q_MHz": 3.53, "η": 0.43}, "C_Q_MHz": {"r²SCAN": -3.54, "LAK": -3.93, "HSE06": -3.57}, "η": {"r²SCAN": 0.42, "LAK": 0.37, "HSE06": 0.41}}, {"nucleus": "⁶⁷Zn of atom 70", "is": "a metal with a share of the trapped electrons", "neighbours": "O at 1.85 and 2.10 Å; nearest metal Zn at 2.42 Å", "from_the_defect_Å": 3.02, "in_the_perfect_film": "O at 1.90, 1.97, 2.00 and 2.12 Å; nearest metal Zn at 2.63 Å", "moved_from_there_Å": 1.62, "s_electrons_gained_in_r²SCAN": 0.15, "in_the_perfect_film_in_r²SCAN": {"C_Q_MHz": -25.0, "η": 0.59}, "C_Q_MHz": {"r²SCAN": -41.7, "LAK": 42.5, "HSE06": -43.9}, "η": {"r²SCAN": 0.98, "LAK": 0.99, "HSE06": 0.96}}, {"nucleus": "⁶⁷Zn of atom 27", "is": "a metal with a share of the trapped electrons", "neighbours": "O at 1.94, 1.95 and 2.07 Å; nearest metal Zn at 2.42 Å", "from_the_defect_Å": 4.34, "in_the_perfect_film": "O at 1.96, 2.00, 2.00 and 2.04 Å; nearest metal Zn at 2.98 Å", "moved_from_there_Å": 0.19, "s_electrons_gained_in_r²SCAN": 0.05, "in_the_perfect_film_in_r²SCAN": {"C_Q_MHz": 30.5, "η": 0.41}, "C_Q_MHz": {"r²SCAN": -22.2, "LAK": -22.0, "HSE06": -22.5}, "η": {"r²SCAN": 0.37, "LAK": 0.41, "HSE06": 0.38}}], "other_atoms_within_4_Å": {"columns": "the atom (and its neighbours), its distance from the defect in Å, C_Q in MHz in the perfect film in r²SCAN, the same here in r²SCAN, LAK and HSE06, and η here in r²SCAN", "rows": ["O 141 (InZn2, was InZn3) 1.69 -3.51 -3.20 -3.04 -3.40 0.76", "Zn 30 (4 O) 2.40 -14.6 -11.8 -12.1 -12.2 0.95", "Zn 26 (4 O) 2.44 -12.3 -18.3 -18.7 -19.3 0.93", "O 79 (InZn3) 2.52 1.02 4.03 3.86 4.13 0.59", "In 2 (6 O) 2.63 156 197 198 209 0.49", "Zn 13 (4 O) 2.74 12.4 18.4 18.7 18.6 0.32", "O 91 (Zn4) 2.76 2.48 2.76 2.63 2.83 0.20", "O 131 (Zn3) 2.83 -2.72 4.08 3.89 4.24 0.52", "In 5 (5 O, was 4 O) 2.91 251 245 244 259 0.93", "O 72 (In3Zn, was In2Zn) 2.93 -2.56 2.89 2.79 2.95 0.36", "Zn 60 (4 O) 3.10 -14.9 21.1 21.8 21.7 0.55", "O 93 (InZn3) 3.42 -2.41 -2.75 -2.59 -2.92 0.58", "Zn 14 (5 O) 3.55 -15.7 -16.1 -16.5 -16.8 0.37", "O 94 (Zn4) 3.77 0.96 1.24 1.16 1.27 0.63", "Zn 28 (4 O) 3.78 -12.5 12.3 12.6 12.6 0.83", "O 110 (InZn3) 3.82 -2.44 -2.05 -1.88 -2.22 0.20", "O 89 (Zn4) 3.88 1.39 2.03 2.01 2.07 0.48", "O 109 (In2Zn2) 3.89 4.50 4.79 4.51 5.00 0.54", "O 78 (In2Zn) 3.94 3.42 4.66 4.41 4.89 0.57", "O 107 (InZn3) 3.97 2.27 2.27 2.04 2.42 0.50"]}, "run_times": ["r²SCAN ground state, with core levels and field gradients, in VASP, 2 runs (150 to 151 atoms): 393 to 516 s each on 16 vCPUs (AMD EPYC).", "LAK ground state, with core levels and field gradients, in VASP (151 atoms): 634 s on 16 vCPUs (AMD EPYC).", "HSE06 ground state, with core levels and field gradients, in VASP (151 atoms): 1,806 s on 16 vCPUs (Intel Xeon)."]}